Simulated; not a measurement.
{"formula": "BaRuIrGe2", "space_group": "I-4m2", "property": "Mössbauer parameters", "of": {"nucleus": "99Ru"}, "method": {"name": "r²SCAN", "program": "dft", "known_error": "In our tests its isomer shifts missed 11 measured ones by 0.06 mm/s on average, of a range of 1.9."}, "notes": ["The parameters are for atoms at rest. Velocities are for the γ ray of 89.4 keV. The coupling is eQVzz, for the excited level's tabulated quadrupole moment Q of +231 mb (Stone, IAEA, INDC(NDS)-0833, 2021).", "The isomer shift is against Ru metal, from the density at the nucleus by a straight line that is fitted to the measured shifts of 11 sites. Four of those are complex ions, which we calculated in salts of our own choice. We haven't compared this nucleus's calculated couplings with measured ones.", "Spin–orbit coupling is left out, which can move the gradients at and beside Ir. In our tests it moved some heavy elements' by next to nothing, and Bi's in Bi₂Se₃ by over half."], "structure": {"cell": {"a": 4.291, "c": 11.427}, "sites": [["Ba", "2a", 0, 0, 0], ["Ru", "2c", 0, 0.5, 0.25], ["Ir", "2d", 0, 0.5, 0.75], ["Ge", "4e", 0, 0, 0.3512]], "relaxed_in": "r²SCAN", "starting_structure": "a calculated one from the Alexandria database"}, "values": {"sites": {"Ru": {"isomer_shift_mm_per_s": -0.54, "quadrupole_coupling_mm_per_s": 0.2, "Vzz_1e21_V_per_m2": 2.58, "asymmetry": 0, "Vzz_axis": "along c"}}}, "ground_state": {"method": "r²SCAN", "program": "dft", "energy_above_hull_meV_per_atom": 0, "magnetic_order": "none"}, "notes_on_the_results": {"notes": ["By Löwdin's projections, Ru's d orbitals hold 7.51 electrons, and dxy + dx²−y² − (dxz + dyz)/2 − dz² is −0.28, with z along the axis of Vzz. These counts move charge from anions to cations, so they compare only between sites with like neighbours, and to about 0.03 electron. A positive imbalance makes Vzz more positive, but uneven p orbitals, which aren't counted, often outweigh it."]}, "run_times": {"this_property": ["r²SCAN single point with electric field gradients, 2 runs (5 atoms): 36 s (1,944 k-points) and 63 s (4,000 k-points) on 4 vCPUs (AMD EPYC).", "r²SCAN single point (5 atoms, 864 k-points): 26 s on 4 vCPUs (AMD EPYC).", "Together these used 8.3 vCPU-minutes."]}}